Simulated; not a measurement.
{"material": "amorphous Ge₃₅Sb₃₄Se₃₁", "family": "selector and phase-change alloys", "design": {"base": "Ge", "second": "Sb", "second_percent": 34, "third": "Se", "third_percent": 31, "fourth": null, "fourth_percent": 0}, "nominal_atomic_percent": {"Ge": 35.0, "Sb": 34.0, "Se": 31.0}, "method": "One cell of this glass, which learned potentials quenched from the melt and DFT then relaxed. One cell's values scatter about the glass's. The melts were cooled under a load, which was chosen to bring six trial glasses near their measured densities. So fast a quench leaves more disorder than a real glass has, and the composition may really crystallise or unmix. VASP then calculated the cells in r²SCAN+rVV10 at one k-point, without spin. A cell counts as relaxed if no force is over 0.15 eV/Å. A learned potential proposes how the ions follow a strain or a field, and directions in which it slides are pinned. That can leave one cell's modulus a fifth too high. The moduli are Voigt's averages, an upper bound. Neighbours are counted within 0.4 Å of the sum of their covalent radii but not across four-membered rings, and their means are over the atoms. The mean bond length averages each kind of bond's median. The formation energy is from the elements' crystals and molecules, whose runs had their own cutoff and k-meshes, with no correction. The electrons' responses are plain r²SCAN's. The spectrum is of independent electrons on a finer mesh, with the empty bands raised by HSE06's shift. Tauc's line is fitted where α is 100,000 to 400,000 per cm. The index is at 1550 nm, from that spectrum alone. The index leaves out the defects' absorption, below the Tauc gap or under 0.25 eV in r²SCAN. A nearly gapless cell's index can be a fifth from the others'.", "check_against_measurements": {"summary": "Against measurements on chalcogenide films and glasses, this method's mean error, and its root-mean-square error in a change, were: density 3% low and 4% (32 cases, and 1 with no value); Young's modulus 14% low and 20% (32 cases); index 7% high and 11% (18 cases); dielectric constant κ 4% high and 24% (8 cases, and 2 with no value); Tauc gap 22% low and 29% (27 cases). Over amorphous materials of all sorts, they were 1% high and 2% for 50 bond lengths, and 1% high and 13% for 53 coordination numbers. Between like materials the Tauc gap did no better than predicting no change. There were too few cases to judge dielectric constant κ. No formation energy or thermal conductivity was compared.", "properties": {"density": {"bar": "met", "least_change_taken_as_resolved": "10%"}, "Young's modulus": {"bar": "missed, with an error in a change of 20%, against a bar of 13% and 44% for predicting no change", "least_change_taken_as_resolved": "22%"}, "refractive index": {"bar": "missed, with an error in a change of 11%, against a bar of 3.5% and 22% for predicting no change", "least_change_taken_as_resolved": "13%"}, "mean bond length": {"bar": "missed, with an error in a change of 2.7% among films, against a bar of 2% and 22% for predicting no change", "least_change_taken_as_resolved": "4%"}, "mean coordination number": {"bar": "missed, with an error in a change of 13% (15% among films), against a bar of 10% and 69% for predicting no change", "least_change_taken_as_resolved": "17%"}}, "failed": {"Tauc gap, between like materials": "an error in a change of 29%, against a bar of 9% and 24% for predicting no change"}}, "atoms_in_the_cell": {"Ge": 35, "Sb": 34, "Se": 31}, "density_g_per_cm3": 5.31, "youngs_modulus_gpa": 32.82, "mean_coordination": 3.12, "mean_bond_length_angstrom": 2.619, "formation_energy_ev_per_atom": -0.02, "refractive_index": 4.615, "tauc_gap_ev": 0.608, "bulk_modulus_gpa": 22.967, "shear_modulus_gpa": 13.005, "electronic_dielectric_constant": 17.163, "hse06_gap_between_levels_at_gamma_ev": 0.754, "failures": [], "structure_from_the_learned_potential": {"cubic_cell_side_angstrom": 14.136, "positions_angstrom": {"Ge": [[1.118, 8.754, 12.535], [4.26, 9.869, 3.191], [8.657, 4.558, 5.537], [3.953, 0.793, 12.478], [13.75, 4.748, 6.68], [12.699, 0.839, 10.496], [11.532, 4.954, 8.047], [12.406, 12.055, 4.43], [5.18, 9.749, 0.831], [7.763, 3.244, 9.015], [2.446, 10.151, 11.0], [11.002, 12.679, 1.402], [2.323, 11.495, 3.516], [4.166, 1.817, 9.136], [8.381, 10.628, 2.216], [11.973, 5.397, 13.982], [6.454, 1.386, 10.02], [0.791, 2.372, 13.08], [6.723, 3.668, 6.826], [4.933, 8.178, 6.194], [6.333, 12.819, 3.434], [14.018, 8.124, 1.556], [9.289, 9.993, 10.236], [7.449, 2.922, 2.894], [7.401, 13.392, 9.274], [0.708, 14.097, 13.744], [10.662, 2.014, 1.179], [1.497, 1.321, 5.983], [11.199, 6.498, 4.448], [7.03, 6.726, 3.112], [1.671, 3.026, 4.229], [11.563, 8.952, 10.116], [11.203, 6.482, 10.024], [12.763, 8.339, 12.261], [3.789, 0.996, 6.858]], "Sb": [[1.519, 5.988, 1.303], [12.23, 1.592, 3.333], [13.819, 3.841, 0.94], [4.512, 12.599, 6.367], [11.496, 8.04, 0.531], [4.834, 10.948, 11.965], [4.72, 5.432, 7.24], [10.244, 13.641, 3.787], [5.629, 1.948, 5.094], [12.31, 0.495, 7.802], [9.165, 5.146, 2.974], [11.09, 12.134, 8.28], [7.575, 9.637, 8.181], [0.155, 13.054, 6.24], [12.291, 9.444, 5.239], [3.321, 4.328, 9.606], [3.989, 4.246, 4.674], [8.933, 11.512, 6.387], [0.432, 14.113, 2.294], [4.863, 6.737, 13.144], [0.835, 7.372, 9.247], [5.822, 8.42, 11.073], [7.226, 5.826, 9.522], [8.386, 8.731, 12.346], [0.916, 11.916, 9.716], [5.564, 4.501, 11.439], [9.611, 12.624, 10.665], [13.309, 12.726, 11.92], [10.28, 2.545, 8.346], [2.094, 6.278, 12.634], [5.549, 11.512, 9.124], [13.486, 9.791, 8.491], [9.113, 6.029, 11.628], [4.843, 5.516, 2.119]], "Se": [[6.394, 11.929, 1.088], [3.041, 0.14, 10.393], [3.12, 8.601, 9.284], [11.293, 0.219, 13.835], [7.136, 7.413, 5.363], [10.607, 1.863, 10.977], [6.1, 3.549, 1.012], [3.911, 13.446, 3.737], [9.961, 6.305, 6.809], [7.342, 8.43, 1.376], [6.194, 10.554, 4.482], [3.135, 2.974, 13.004], [10.316, 8.692, 3.746], [10.081, 3.924, 13.902], [1.241, 9.821, 0.497], [12.925, 5.892, 11.679], [6.318, 0.812, 12.367], [3.025, 13.337, 13.944], [8.484, 1.121, 1.651], [0.099, 2.669, 10.845], [0.215, 8.614, 3.875], [2.277, 11.199, 6.05], [3.604, 7.759, 4.13], [10.106, 2.677, 5.549], [2.175, 2.209, 2.123], [9.902, 10.966, 0.22], [0.582, 2.766, 7.676], [13.945, 4.559, 4.28], [13.105, 11.705, 2.112], [1.058, 6.647, 6.781], [7.734, 13.761, 6.92]]}}, "structure_relaxed_by_dft": {"cubic_cell_side_angstrom": 14.187, "positions_angstrom": {"Ge": [[1.195, 8.874, 12.627], [4.144, 9.841, 3.309], [8.669, 4.656, 5.542], [3.891, 0.855, 12.456], [13.866, 4.712, 6.833], [12.757, 0.734, 10.414], [11.59, 4.915, 8.012], [12.352, 12.253, 4.502], [5.022, 9.553, 0.941], [7.871, 3.343, 9.039], [2.564, 10.195, 11.008], [10.995, 12.737, 1.356], [2.193, 11.319, 4.086], [4.189, 1.881, 9.121], [8.28, 10.761, 2.179], [12.06, 5.417, 13.997], [6.467, 1.49, 10.024], [0.716, 2.391, 13.102], [6.758, 3.702, 6.848], [4.926, 8.174, 6.369], [6.19, 12.835, 3.347], [13.988, 8.28, 1.584], [9.46, 10.051, 10.29], [7.468, 2.928, 2.838], [7.498, 13.532, 9.344], [0.645, 14.145, 13.757], [10.69, 1.998, 0.986], [1.537, 1.296, 6.073], [11.243, 6.587, 4.329], [7.02, 6.776, 3.172], [1.607, 2.985, 4.302], [11.714, 8.949, 10.101], [11.373, 6.471, 9.983], [12.903, 8.412, 12.287], [3.845, 0.92, 6.876]], "Sb": [[1.456, 6.132, 1.355], [12.194, 1.632, 3.209], [13.924, 3.866, 0.981], [4.643, 12.553, 6.372], [11.493, 8.069, 0.421], [4.974, 11.106, 11.904], [4.688, 5.405, 7.265], [10.166, 13.774, 3.687], [5.733, 1.925, 5.119], [12.496, 0.395, 7.641], [9.137, 5.19, 2.967], [11.189, 12.131, 8.342], [7.74, 9.647, 8.234], [0.325, 13.032, 6.177], [12.181, 9.582, 5.223], [3.348, 4.369, 9.69], [3.982, 4.136, 4.76], [9.047, 11.617, 6.461], [0.36, 14.16, 2.296], [4.944, 6.876, 13.343], [0.873, 7.413, 9.283], [5.988, 8.506, 11.25], [7.29, 5.954, 9.442], [8.618, 8.674, 12.418], [1.025, 11.952, 9.666], [5.637, 4.688, 11.453], [9.726, 12.764, 10.727], [13.449, 12.709, 11.87], [10.314, 2.488, 8.223], [2.17, 6.394, 12.763], [5.758, 11.548, 9.13], [13.64, 9.812, 8.456], [9.231, 5.974, 11.509], [4.744, 5.585, 2.305]], "Se": [[6.16, 11.818, 1.027], [2.952, 0.232, 10.366], [3.235, 8.47, 9.441], [11.329, 0.14, 13.764], [7.157, 7.473, 5.422], [10.544, 1.518, 10.905], [5.859, 3.534, 1.146], [3.742, 13.364, 3.871], [10.095, 6.358, 6.721], [7.31, 8.472, 1.422], [6.178, 10.612, 4.453], [3.045, 3.047, 12.935], [10.282, 8.763, 3.664], [10.187, 3.903, 13.74], [1.2, 9.985, 0.532], [13.061, 5.939, 11.721], [6.268, 0.916, 12.381], [2.99, 13.485, 13.99], [8.465, 1.186, 1.438], [13.867, 2.805, 11.021], [0.102, 8.653, 3.952], [2.8, 10.747, 6.488], [3.604, 7.706, 4.318], [10.052, 2.721, 5.528], [2.119, 2.252, 2.149], [9.847, 11.033, 0.188], [0.688, 2.759, 7.809], [13.934, 4.537, 4.443], [13.072, 11.771, 2.189], [1.083, 6.646, 6.828], [7.937, 13.903, 7.012]]}}, "run_times": ["melt and quench on a learned NEP in LAMMPS, and an anneal on PET-MAD-S 1.6, 6 runs (100 atoms): 986 to 1,136 s each on 4 vCPUs (AMD EPYC).", "r²SCAN+rVV10 relaxation in VASP, 6 runs (100 atoms): 330 to 997 s each on 16 vCPUs (AMD EPYC, Intel Xeon).", "r²SCAN response to a field in VASP, 4 runs (100 atoms): 2,647 to 3,670 s each on 16 vCPUs (AMD EPYC).", "r²SCAN+rVV10 elastic constants in VASP, 6 runs (100 atoms): 804 to 1,261 s each on 16 vCPUs (AMD EPYC, Intel Xeon).", "HSE06 levels in VASP, 4 runs (100 atoms): 147 to 191 s each on 16 vCPUs (AMD EPYC, Intel Xeon).", "r²SCAN optical spectrum in VASP, 4 runs (100 atoms): 525 to 797 s each on 16 vCPUs (AMD EPYC, Intel Xeon).", "r²SCAN+rVV10 force constants in VASP, 2 runs (100 atoms): 482 to 731 s each on 16 vCPUs (AMD EPYC)."]}